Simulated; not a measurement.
{"formula": "Sr4SbBr5", "space_group": "Immm", "property": "Mössbauer parameters", "of": {"nucleus": "121Sb"}, "method": {"name": "r²SCAN+rVV10", "program": "dft", "known_error": "In our tests its isomer shifts missed 16 measured ones by 0.5 mm/s on average, and its quadrupole couplings missed 83 measured ones of various elements, three of them Sb's, by 10% in the median."}, "notes": ["The parameters are for atoms at rest. Velocities are for the γ ray of 37.13 keV. The coupling is eQVzz, for the ground level's tabulated quadrupole moment Q of −543 mb (Stone, IAEA, INDC(NDS)-0833, 2021).", "The isomer shift is against InSb, from the density at the nucleus by a straight line that is fitted to the measured shifts of 16 sites. In our tests that line put InSb itself at +0.47 mm/s, and not at zero. How well it ranks similar crystals hasn't been tested.", "Spin–orbit coupling is left out, which can move the gradients at and beside Sb. In our tests it moved some heavy elements' by next to nothing, and Bi's in Bi₂Se₃ by over half.", "The remaining notes are on the crystal's structure and ground state.", "The gap of a halide in r²SCAN+rVV10 is typically 25 to 35% too narrow, by our tests."], "structure": {"cell": {"a": 4.726, "b": 8.473, "c": 17.831}, "sites": [["Sr", "4g", 0, 0.2478, 0], ["Sr", "4i", 0, 0, 0.3149], ["Sb", "2c", 0.5, 0.5, 0], ["Br", "2b", 0, 0.5, 0.5], ["Br", "8l", 0, 0.2493, 0.1724]], "relaxed_in": "r²SCAN+rVV10", "starting_structure": "a calculated one from the Alexandria database"}, "values": {"sites": {"Sb": {"isomer_shift_mm_per_s": 1.67, "quadrupole_coupling_mm_per_s": -3.11, "Vzz_1e21_V_per_m2": 7.09, "asymmetry": 0.43, "Vzz_axis": "along c (towards a neighbouring Sr)"}}}, "ground_state": {"method": "r²SCAN+rVV10", "program": "dft", "energy_above_hull_meV_per_atom": 31, "magnetic_order": "none"}, "notes_on_the_results": {"notes": ["By Löwdin's projections, Sb's valence shell holds 1.45 s and 4.16 p electrons, of which the p orbital along the axis of Vzz holds 1.37 electrons, and the two across it 1.39 each on average. These counts move charge from anions to cations, so they compare only between sites with like neighbours, and to about 0.03 electron. In our tests an imbalance of under 0.2 electron followed the gradient poorly. In a few test crystals an s electron was worth about −19 mm/s of shift, and a p electron +1.", "The remaining notes are on the crystal's structure and ground state.", "The crystal's relaxation began in space group C2/m with 10 atoms in the primitive cell, and ended within 0.03 Å of the higher symmetry of space group Immm."]}, "run_times": {"this_property": ["r²SCAN+rVV10 single point with electric field gradients (10 atoms, 135 k-points): 5 s on 16 vCPUs (AMD EPYC).", "r²SCAN+rVV10 single point (10 atoms, 135 k-points): 14 s on 16 vCPUs (Intel Xeon).", "Together these used 5.1 vCPU-minutes."]}}